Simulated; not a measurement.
{"formula": "Rb2WI6", "space_group": "I4/m", "property": "effective masses", "method": {"name": "r²SCAN+U+rVV10 without spin–orbit coupling or phonons, as the bare bands' conductivity masses, averaged over each edge's carriers at 300 K", "program": "The DFT code and BoltzTraP2 26.3.1", "known_error": "We have no test on magnets, whose masses depend strongly on the functional and the U."}, "notes": ["A carrier's mass is the harmonic mean over directions.", "The distance to the next band is the least at one k-point, among the states within 0.1 eV of the edge.", "Spin–orbit coupling on its heavy atoms can change the masses markedly.", "Spin–orbit coupling splits a degenerate valence top, and can make the holes' density-of-states mass lighter.", "The moments are held in their order, which a real crystal may have lost at 300 K. Another order, even of nearly the same energy, can halve or double a heavy mass.", "Values are capped at 50 mₑ. A heavier mass is only rough, and the interpolation's noise can make it far too light.", "These masses can depend strongly on the U, and with the same U two codes differed by a quarter in one of our tests. Real carriers in such a crystal may hop as small polarons, which are left out.", "The remaining notes are on the crystal's structure and ground state.", "The magnetic orders were compared without spin–orbit coupling, which is strong on W, and can change which is lowest.", "r²SCAN+U+rVV10 can choose the wrong magnetic order, or give one to a crystal that really has none."], "caution": "The crystal's structure or ground state is in some doubt; see the notes after the results.", "values": {"electron_mass_mₑ": 2.6, "electron_masses_by_direction_mₑ": {"in the ab plane": 1.8, "along c": "over 50"}, "electron_density_of_states_mass_mₑ": 3.7, "effective_density_of_conduction_states_at_300_K_per_cm3": 1.8e+20, "distance_to_the_next_conduction_band_of_its_spin_eV": 1.28, "hole_mass_mₑ": 1.1, "hole_masses_by_direction_mₑ": {"in the ab plane": 0.86, "along c": 2.5}, "hole_density_of_states_mass_mₑ": 4.4, "effective_density_of_valence_states_at_300_K_per_cm3": 2.3e+20, "distance_to_the_next_valence_band_of_its_spin_eV": 0.0}, "structure": {"cell": {"a": 7.665, "c": 12.308}, "sites": [["Rb", "4d", 0, 0.5, 0.25], ["W", "2a", 0, 0, 0], ["I", "4e", 0, 0, 0.2296], ["I", "8h", 0.1962, 0.3022, 0]], "relaxed_in": "r²SCAN+U+rVV10 (U = 3 eV on W)", "starting_structure": "a calculated one from the Open Quantum Materials Database"}, "ground_state": {"method": "r²SCAN+U+rVV10", "program": "dft", "energy_above_hull_meV_per_atom": 3, "magnetic_order": "antiferromagnetic"}, "notes_on_the_results": {"notes": ["Electrons: 1.77 mₑ in the ab plane and 110 along c, with a harmonic mean of 2.63. Their density-of-states mass, with all bands and valleys, is 3.67 mₑ. At the edge's own wavevector, the next band of its spin lies 1.30 eV higher. Among the states within 0.1 eV of the edge, that vertical distance falls to about 1.28 eV.", "Two bands of one spin meet at the valence top, to within 5 meV.", "The magnetic cell is twice as large as the crystal's primitive cell. That folds the bands, so the next band can be the same one, brought from another wavevector.", "The remaining notes are on the crystal's structure and ground state.", "The ground state's band edges weren't searched for again with spin–orbit coupling, so its gap with that may be too wide.", "The gap in r²SCAN+U+rVV10 may be too narrow, but a U on Mo or W can also open a gap in a crystal that is really a metal."]}, "run_times": {"this_property": ["r²SCAN+U+rVV10 single point with band energies, 7 runs (18 atoms, 75 k-points, spin-polarised): from 33 s (bands at 1 k-point) to 4.4 min (bands at 270 k-points) on 16 vCPUs, summing to 16 min.", "BoltzTraP2, band interpolation and Boltzmann transport (18 atoms, 22 bands, 832 irreducible k-points): 32 s on 4 vCPUs (AMD EPYC).", "Together these used 4.4 vCPU-hours."]}}